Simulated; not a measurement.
{"formula": "Ag2ZnI4", "space_group": "I-42m", "property": "relaxed structure and formation energy", "method": {"name": "r²SCAN+rVV10", "program": "our DFT code"}, "notes": ["A learned potential took the relaxation's first steps, and DFT finished it. No distortion of lower symmetry was looked for, except any that an order of spins or orbitals brings, so the crystal may be unstable against one.", "The values with spin–orbit coupling rest on a further run, with no atom moved. All the others leave it out. In our tests on six compounds, our DFT code and VASP differed by 0.01 eV per atom on average in the coupling's effect on the formation energy.", "The hull is built from a list of measured and predicted phases of these elements, in the same method. Most of those were relaxed by a learned potential and then loosely by DFT, which in a few left the potential's cell as it was.", "In our tests the cohesive energies of 22 transition metals missed by 0.4 eV per atom on average, and a compound carries its elements' errors in proportion.", "The formation energy is relative to fcc Ag, hcp Zn and solid I₂.", "r²SCAN+rVV10 puts Cu's and Ag's filled d levels too high, so such a compound's gap is typically 1 to 2 eV too narrow, and can close.", "With spin–orbit coupling a gap in r²SCAN+rVV10 is usually too narrow, so it needn't be nearer the real one than the gap without."], "structure": {"cell": {"a": 6.363, "c": 12.181}, "sites": [["Ag", "4d", 0, 0.5, 0.25], ["Zn", "2a", 0, 0, 0], ["I", "8i", 0.2496, 0.2496, 0.111]], "relaxed_in": "r²SCAN+rVV10", "before_relaxation": {"source": "a calculated one from the Alexandria database", "space_group": "I-42m", "cell": {"a": 6.594, "c": 12.308}, "sites": [["Ag", "4d", 0, 0.5, 0.25], ["Zn", "2a", 0, 0, 0], ["I", "8i", 0.2407, 0.2407, 0.115]]}}, "values": {"formation_energy_eV_per_atom": -0.431, "energy_above_hull_meV_per_atom": 10, "cohesive_energy_eV_per_atom": 2.41, "band_gap_eV": 2.48, "gap_is_direct": true, "least_direct_gap_eV": 2.48, "density_g_per_cm3": 5.31, "volume_Å3_per_atom": 35.23, "magnetic_order": "none", "formation_energy_with_spin_orbit_eV_per_atom": -0.416, "band_gap_with_spin_orbit_eV": 2.24, "least_direct_gap_with_spin_orbit_eV": 2.24, "dimensions_of_bonding": 3, "is_polar": false, "nearest_neighbours_Å": {"Zn–I": 2.62, "Ag–I": 2.82}, "neighbours": {"Ag": "4 I at 2.82 Å [AgI₄ tetrahedron]", "Zn": "4 I at 2.62 Å [ZnI₄ tetrahedron, angles 105 to 118°]", "I": "1 Zn at 2.62 Å and 2 Ag at 2.82 Å"}, "lowest_mixture_of_other_formulas": [{"formula": "AgI", "space_group": "P6_3mc", "share_of_atoms": 0.571, "formation_energy_eV_per_atom": -0.269, "structure_is_from": "the Materials Project"}, {"formula": "ZnI2", "space_group": "I4_1/acd", "share_of_atoms": 0.429, "formation_energy_eV_per_atom": -0.673, "structure_is_from": "the Materials Project"}], "energy_above_that_mixture_meV_per_atom": 10}, "notes_on_the_results": {"notes": ["Through its 4 I, Ag shares corners with 4 Ag (Ag–I–Ag 106°) and 4 Zn. Through its 4 I, Zn shares corners with 8 Ag.", "Another structure of this formula, one built by analogy with a form of Ag₂HgI₄, in space group I-4, lies 7 meV per atom below the crystal. That structure has a formation energy of −0.438 eV per atom and 34.4 Å³ per atom, and is listed with 7 atoms in its primitive cell. On its own mesh of k-points, that structure's gap is 2.5 eV in r²SCAN+rVV10.", "Another structure of this formula, one from the Materials Project in space group Pmn2_1, lies 2 meV per atom below the crystal, which counts as a tie, and its volume is about 2% smaller.", "The relaxed crystal is itself among the listed phases, one built by analogy with a form of Ag₂CdI₄.", "No moments survive from a start with parallel spins.", "The band gap is direct, at Γ."], "on_the_method": {"known_error": "On compounds with a large volume per atom in our tests, it missed measured formation enthalpies by 0.06 eV per atom and volumes by 1.7% on average. Its competing phases and elements may have used any of our builds. Put on one zero, their energies agreed within 0.13 meV per atom in nine of ten, but about one magnetic run in fifty ended in another state."}}, "run_times": {"relaxation_and_ground_state": ["The learned potential PET-MAD, first guess at the structure, which DFT may not use (7 atoms): 14 s on 4 vCPUs (Intel Xeon).", "Our DFT code, r²SCAN+rVV10 single point, 2 runs (7 atoms): 10 s (3×3×3 k-mesh) and 11 s (32 k-points, spin-polarised) on 4 vCPUs (Intel Xeon).", "Our DFT code, r²SCAN+rVV10 relaxation (7 atoms, 32 k-points, 6 steps): 16 s on 4 vCPUs (Intel Xeon).", "Our DFT code, r²SCAN+rVV10 relaxation (7 atoms, 147 k-points, 2 steps): 5 s on 16 vCPUs (Intel Xeon).", "Our DFT code, r²SCAN+rVV10 single point with band energies, 2 runs (7 atoms, 36 k-points): 8 s (bands at 3 k-points) and 22 s (bands at 39 k-points) on 4 vCPUs (Intel Xeon).", "Our DFT code, r²SCAN+rVV10+SOC single point with band energies (7 atoms, 3×3×3 k-mesh, bands at 9 k-points): 33 s on 4 vCPUs (Intel Xeon).", "Our DFT code, r²SCAN+rVV10+SOC single point with band energies (7 atoms, 3×3×3 k-mesh, with a search for the band edges over many further k-points): 7 s on 16 vCPUs (Intel Xeon).", "Together these used 11 vCPU-minutes."]}}